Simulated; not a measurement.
{"formula": "La4MgPd", "space_group": "F-43m", "property": "plasma frequency and Fermi velocity", "method": {"name": "r²SCAN", "program": "The DFT code and BoltzTraP2 26.3.1", "known_error": "In our tests on 28 metals, its plasma frequencies missed the measured ones by 13% in the median and were mostly too high, most of all in the magnets Fe and FeSn, at 1.7 and 2.6 times the measured."}, "notes": ["BoltzTraP2 interpolated the bands from 511 irreducible k-points. The sums over the Fermi surface are at 300 K, without spin–orbit coupling. The plasma frequency is Drude's, unscreened. All electrons are taken to have one mean free path λ, which isn't calculated. Correlations that make electrons heavier are left out."], "structure": {"cell": {"a": 14.545}, "sites": [["La", "16e", 0.0979, 0.0979, 0.0979], ["La", "24f", 0.3145, 0, 0], ["La", "24g", 0.558, 0.25, 0.25], ["Mg", "16e", 0.328, 0.328, 0.328], ["Pd", "16e", 0.893, 0.893, 0.893]], "relaxed_in": "r²SCAN", "starting_structure": "a calculated one from the Alexandria database"}, "values": {"plasma_frequency_eV": 1.28, "rms_fermi_velocity_1e5_m_per_s": 1.41, "resistivity_times_mean_free_path_1e-16_ohm_m2": 45.9}, "ground_state": {"method": "r²SCAN", "program": "dft", "energy_above_hull_meV_per_atom": 0, "magnetic_order": "none"}, "notes_on_the_results": {"notes": ["On their own k-mesh, these sums have 1.02 states per eV and atom at the Fermi level."]}, "run_times": {"this_property": ["r²SCAN single point with band energies, 12 runs (24 atoms, 4×4×4 k-mesh): from 23 s (bands at 20 k-points) to 12 min (bands at 320 k-points) on 16 vCPUs, summing to 45 min.", "BoltzTraP2, band interpolation and Boltzmann transport, 6 runs (24 atoms, 18 bands): from 3 s (20 irreducible k-points) to 14 s (511 irreducible k-points) on 4 vCPUs (Intel Xeon), summing to 36 s.", "Together these used 12 vCPU-hours."]}}